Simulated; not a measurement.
{"formula": "C12H20N14Ni", "space_group": "P-1", "property": "band gap", "method": {"name": "HSE06, without phonons or spin–orbit coupling", "program": "dft", "known_error": "In our tests on 44 magnetic insulators of 3d metals, HSE06 missed the measured gap, mostly an edge of absorption, by 0.7 eV on average, and was usually too wide."}, "notes": ["HSE06 can open a false gap in a magnetic chalcogenide, pnictide or intermetallic compound of V, Cr, Fe, Co or Ni that is really a metal, or make a real gap far too wide: in one of our tests three times the measured one.", "Excitations within a partly filled d shell can absorb light far below this gap.", "Coordinates of k are in the reciprocal axes of the conventional cell.", "The remaining notes are on the crystal's structure and ground state.", "r²SCAN makes azides too stable beside N₂. So an azide can seem stable though the real one would release energy by giving off N₂.", "r²SCAN+rVV10 can choose the wrong magnetic order, or give one to a crystal that really has none."], "caution": "The crystal's structure or ground state is in some doubt; see the notes after the results.", "structure": {"cell": {"a": 7.137, "b": 7.692, "c": 8.059, "alpha": 97, "beta": 102.28, "gamma": 111.88}, "sites": [["Ni", "1a", 0, 0, 0], ["C", "2i", 0.0818, 0.6204, 0.851], ["C", "2i", 0.2731, 0.5715, 0.918], ["C", "2i", 0.3058, 0.8483, 0.0827], ["C", "2i", 0.3721, 0.2907, 0.3499], ["C", "2i", 0.3879, 0.0305, 0.2106], ["C", "2i", 0.4203, 0.7207, 0.5541], ["N", "2i", 0.0218, 0.7907, 0.4128], ["N", "2i", 0.0647, 0.1552, 0.694], ["N", "2i", 0.1195, 0.7934, 0.9773], ["N", "2i", 0.1533, 0.1009, 0.8047], ["N", "2i", 0.2754, 0.1299, 0.197], ["N", "2i", 0.4054, 0.7317, 0.0683], ["N", "2i", 0.4384, 0.9009, 0.6546], ["H", "2i", 0.0664, 0.4974, 0.1562], ["H", "2i", 0.069, 0.6519, 0.7212], ["H", "2i", 0.2275, 0.4348, 0.9586], ["H", "2i", 0.263, 0.2731, 0.4302], ["H", "2i", 0.2783, 0.6001, 0.5559], ["H", "2i", 0.3583, 0.5655, 0.8217], ["H", "2i", 0.3164, 0.9405, 0.6425], ["H", "2i", 0.3987, 0.4264, 0.309], ["H", "2i", 0.4105, 0.7291, 0.4185], ["H", "2i", 0.4325, 0.2177, 0.8896]], "relaxed_in": "r²SCAN+rVV10", "starting_structure": "a measured one from the Crystallography Open Database"}, "values": {"band_gap_eV": 3.31, "gap_type": "direct", "valence_top_at": "zone-boundary point k = (0.5, 0, −0.5)", "conduction_bottom_at": "zone-boundary point k = (0.5, 0, −0.5)", "least_direct_gap_eV": 3.31}, "ground_state": {"method": "r²SCAN+rVV10", "program": "dft", "energy_above_hull_meV_per_atom": 217, "band_gap_eV": 2.16, "magnetic_order": "ferromagnetic", "kind_of_order_is_decided_in_this_method": false}, "notes_on_the_results": {"notes": ["Both edges belong to the majority spin.", "The remaining notes are on the crystal's structure and ground state.", "Its volume ends 6% smaller than in the measured structure from which it began. The calculation leaves out thermal and zero-point expansion.", "The magnetic order is undecided, since the lowest states are too close to rank with confidence. The spins lie 7.1 Å or more apart and hardly couple, so they would be paramagnetic at all but the lowest temperatures.", "The gap depends on the order: in r²SCAN+rVV10 and on the same k-points, another state, with opposed spins and no net moment, has a gap that is 0.09 eV wider."]}, "run_times": {"this_property": ["HSE06 single point with band energies (47 atoms, 3×3×3 k-mesh, bands at 8 k-points, spin-polarised): 74 s on 16 vCPUs (Intel Xeon)."]}}